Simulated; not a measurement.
{"formula": "LiSrPO4", "space_group": "P6_1", "property": "Raman spectrum", "method": {"name": "harmonic modes at Γ, from force constants, Born charges and Raman tensors by perturbation theory in r²SCAN, with Placzek's formula for a powder's areas at 532 nm and 300 K, off resonance", "program": "The DFT code, with our own scripts for the modes, their symmetries and their areas", "known_error": "In our tests on 40 insulators, half of 110 measured Raman lines were met within 1.4%, and nine in ten within 7%; the line of largest area was the one that is measured strongest in 8 of 10 crystals (whose spectra we took from memory), and no efficiency was set against a measured one."}, "notes": ["Strongest means of largest area. Widths aren't calculated, and a narrow line may stand taller.", "Only a few kinds of bond are examined in naming a mode's motion, so it may also stretch others.", "Polar modes are given at their transverse frequencies, with only the Raman area that is scattered within about 15 cm⁻¹ of those. Their longitudinal and oblique waves scatter at other frequencies, and are left out of the lines, the total and the shares.", "Stability away from Γ wasn't calculated.", "The remaining notes are on the crystal's structure and ground state.", "The gap in r²SCAN is typically 20 to 30% too narrow, by our tests."], "caution": "Some of these results are doubtful; see the notes after them.", "values": {"lines_allowed_by_symmetry": 61, "strongest_line_cm-1": 940, "strongest_line_percent_of_area": 42, "strongest_line_efficiency_1e-9_per_cm_per_sr": 44, "total_efficiency_1e-9_per_cm_per_sr": 110, "lines": [{"frequency_cm-1": 48, "symmetry": "A", "area_percent_of_strongest": null, "kinetic_energy_and_motion": "Sr 47%, O 34%, P 16%"}, {"frequency_cm-1": 49, "symmetry": "E2", "area_percent_of_strongest": null, "kinetic_energy_and_motion": "Sr 51%, O 32%"}, {"frequency_cm-1": 51, "symmetry": "A", "area_percent_of_strongest": "<1", "kinetic_energy_and_motion": "Sr 48%, O 34%, P 15%"}, {"frequency_cm-1": 78, "symmetry": "E1", "area_percent_of_strongest": 4, "kinetic_energy_and_motion": "Sr 45%, O 37%"}, {"frequency_cm-1": 88, "symmetry": "E1", "area_percent_of_strongest": 3, "kinetic_energy_and_motion": "Sr 54%, O 32%"}, {"frequency_cm-1": 95, "symmetry": "E2", "area_percent_of_strongest": 9, "kinetic_energy_and_motion": "O 47%, Sr 41%"}, {"frequency_cm-1": 117, "symmetry": "E2", "area_percent_of_strongest": 2, "kinetic_energy_and_motion": "Sr 57%, O 33%"}, {"frequency_cm-1": 120, "symmetry": "A", "area_percent_of_strongest": "<1", "kinetic_energy_and_motion": "O 49%, Sr 43%"}, {"frequency_cm-1": 124, "symmetry": "E1", "area_percent_of_strongest": "<1", "kinetic_energy_and_motion": "O 50%, Sr 41%"}, {"frequency_cm-1": 139, "symmetry": "A", "area_percent_of_strongest": 2, "kinetic_energy_and_motion": "O 62%, Sr 29%"}, {"frequency_cm-1": 147, "symmetry": "E1", "area_percent_of_strongest": 5, "kinetic_energy_and_motion": "O 55%, Sr 36%"}, {"frequency_cm-1": 150, "symmetry": "E2", "area_percent_of_strongest": "<1", "kinetic_energy_and_motion": "Sr 53%, O 36%"}, {"frequency_cm-1": 157, "symmetry": "E2", "area_percent_of_strongest": "<1", "kinetic_energy_and_motion": "O 49%, Sr 37%"}, {"frequency_cm-1": 176, "symmetry": "E2", "area_percent_of_strongest": 2, "kinetic_energy_and_motion": "O 63%, Sr 24%"}, {"frequency_cm-1": 186, "symmetry": "A", "area_percent_of_strongest": 2, "kinetic_energy_and_motion": "Sr 49%, O 36%"}, {"frequency_cm-1": 187, "symmetry": "E1", "area_percent_of_strongest": 3, "kinetic_energy_and_motion": "O 73%, Sr 17%; turns PO₄ groups"}, {"frequency_cm-1": 192, "symmetry": "A", "area_percent_of_strongest": 2, "kinetic_energy_and_motion": "O 70%, Sr 19%; turns PO₄ groups"}, {"frequency_cm-1": 201, "symmetry": "E1", "area_percent_of_strongest": 3, "kinetic_energy_and_motion": "O 57%, Sr 25%"}, {"frequency_cm-1": 211, "symmetry": "E2", "area_percent_of_strongest": 1, "kinetic_energy_and_motion": "O 62%, P 18%"}, {"frequency_cm-1": 215, "symmetry": "A", "area_percent_of_strongest": "<1", "kinetic_energy_and_motion": "O 77%, Sr 16%; turns PO₄ groups"}, {"frequency_cm-1": 242, "symmetry": "E1", "area_percent_of_strongest": 1, "kinetic_energy_and_motion": "O 50%, Sr 30%"}, {"frequency_cm-1": 246, "symmetry": "E2", "area_percent_of_strongest": 1, "kinetic_energy_and_motion": "O 73%; turns PO₄ groups"}, {"frequency_cm-1": 281, "symmetry": "E2", "area_percent_of_strongest": 2, "kinetic_energy_and_motion": "O 86%; turns PO₄ groups"}, {"frequency_cm-1": 288, "symmetry": "E1", "area_percent_of_strongest": "<1", "kinetic_energy_and_motion": "O 93%; turns PO₄ groups"}, {"frequency_cm-1": 289, "symmetry": "A", "area_percent_of_strongest": 1, "kinetic_energy_and_motion": "O 95%; turns PO₄ groups"}, {"frequency_cm-1": 375, "symmetry": "A", "area_percent_of_strongest": 1, "kinetic_energy_and_motion": "Li 88%"}, {"frequency_cm-1": 386, "symmetry": "E2", "area_percent_of_strongest": "<1", "kinetic_energy_and_motion": "Li 67%, O 27%"}, {"frequency_cm-1": 399, "symmetry": "E2", "area_percent_of_strongest": "<1", "kinetic_energy_and_motion": "O 61%, Li 37%; bends PO₄ groups"}, {"frequency_cm-1": 401, "symmetry": "E1", "area_percent_of_strongest": 2, "kinetic_energy_and_motion": "O 53%, Li 45%"}, {"frequency_cm-1": 412, "symmetry": "A", "area_percent_of_strongest": 1, "kinetic_energy_and_motion": "Li 61%, O 37%"}, {"frequency_cm-1": 412, "symmetry": "E1", "area_percent_of_strongest": 8, "kinetic_energy_and_motion": "Li 50%, O 43%"}, {"frequency_cm-1": 418, "symmetry": "A", "area_percent_of_strongest": "<1", "kinetic_energy_and_motion": "O 97%; bends PO₄ groups"}, {"frequency_cm-1": 429, "symmetry": "E1", "area_percent_of_strongest": 3, "kinetic_energy_and_motion": "O 49%, Li 47%"}, {"frequency_cm-1": 433, "symmetry": "E2", "area_percent_of_strongest": 2, "kinetic_energy_and_motion": "O 56%, Li 43%"}, {"frequency_cm-1": 467, "symmetry": "A", "area_percent_of_strongest": "<1", "kinetic_energy_and_motion": "O 67%, Li 33%; bends PO₄ groups"}, {"frequency_cm-1": 468, "symmetry": "E1", "area_percent_of_strongest": 5, "kinetic_energy_and_motion": "O 68%, Li 31%; bends PO₄ groups"}, {"frequency_cm-1": 469, "symmetry": "E2", "area_percent_of_strongest": 1, "kinetic_energy_and_motion": "O 70%, Li 28%; bends PO₄ groups"}, {"frequency_cm-1": 529, "symmetry": "E2", "area_percent_of_strongest": 4, "kinetic_energy_and_motion": "Li 51%, O 39%"}, {"frequency_cm-1": 534, "symmetry": "E1", "area_percent_of_strongest": "<1", "kinetic_energy_and_motion": "Li 52%, O 37%"}, {"frequency_cm-1": 536, "symmetry": "A", "area_percent_of_strongest": "<1", "kinetic_energy_and_motion": "Li 52%, O 37%"}, {"frequency_cm-1": 563, "symmetry": "A", "area_percent_of_strongest": 4, "kinetic_energy_and_motion": "O 69%, P 27%; bends PO₄ groups"}, {"frequency_cm-1": 567, "symmetry": "E1", "area_percent_of_strongest": "<1", "kinetic_energy_and_motion": "O 69%, P 26%; bends PO₄ groups"}, {"frequency_cm-1": 570, "symmetry": "E2", "area_percent_of_strongest": 2, "kinetic_energy_and_motion": "O 68%, P 25%; bends PO₄ groups"}, {"frequency_cm-1": 573, "symmetry": "A", "area_percent_of_strongest": "<1", "kinetic_energy_and_motion": "O 71%, P 26%; bends PO₄ groups"}, {"frequency_cm-1": 586, "symmetry": "E1", "area_percent_of_strongest": 4, "kinetic_energy_and_motion": "O 72%, P 20%; bends PO₄ groups"}, {"frequency_cm-1": 586, "symmetry": "E2", "area_percent_of_strongest": 2, "kinetic_energy_and_motion": "O 72%, P 20%; bends PO₄ groups"}, {"frequency_cm-1": 618, "symmetry": "A", "area_percent_of_strongest": "<1", "kinetic_energy_and_motion": "O 48%, Li 36%, P 16%; bends PO₄ groups"}, {"frequency_cm-1": 631, "symmetry": "E2", "area_percent_of_strongest": 2, "kinetic_energy_and_motion": "O 56%, Li 33%; bends PO₄ groups"}, {"frequency_cm-1": 631, "symmetry": "E1", "area_percent_of_strongest": "<1", "kinetic_energy_and_motion": "O 57%, Li 31%; bends PO₄ groups"}, {"frequency_cm-1": 940, "symmetry": "A", "area_percent_of_strongest": 100, "kinetic_energy_and_motion": "O 98%; stretches P–O symmetrically"}, {"frequency_cm-1": 941, "symmetry": "E1", "area_percent_of_strongest": 11, "kinetic_energy_and_motion": "O 98%; stretches P–O symmetrically"}, {"frequency_cm-1": 941, "symmetry": "E2", "area_percent_of_strongest": "<1", "kinetic_energy_and_motion": "O 98%; stretches P–O symmetrically"}, {"frequency_cm-1": 997, "symmetry": "A", "area_percent_of_strongest": "<1", "kinetic_energy_and_motion": "O 58%, P 42%; stretches P–O antisymmetrically"}, {"frequency_cm-1": 998, "symmetry": "E1", "area_percent_of_strongest": "<1", "kinetic_energy_and_motion": "O 58%, P 42%; stretches P–O antisymmetrically"}, {"frequency_cm-1": 999, "symmetry": "E2", "area_percent_of_strongest": 7, "kinetic_energy_and_motion": "O 58%, P 42%; stretches P–O antisymmetrically"}, {"frequency_cm-1": 1019, "symmetry": "A", "area_percent_of_strongest": 3, "kinetic_energy_and_motion": "O 59%, P 41%; stretches P–O antisymmetrically"}, {"frequency_cm-1": 1027, "symmetry": "E1", "area_percent_of_strongest": 2, "kinetic_energy_and_motion": "O 59%, P 41%; stretches P–O antisymmetrically"}, {"frequency_cm-1": 1030, "symmetry": "A", "area_percent_of_strongest": 2, "kinetic_energy_and_motion": "O 58%, P 42%; stretches P–O antisymmetrically"}, {"frequency_cm-1": 1032, "symmetry": "E2", "area_percent_of_strongest": 7, "kinetic_energy_and_motion": "O 59%, P 41%; stretches P–O antisymmetrically"}, {"frequency_cm-1": 1107, "symmetry": "E2", "area_percent_of_strongest": "<1", "kinetic_energy_and_motion": "O 56%, P 43%; stretches P–O antisymmetrically"}, {"frequency_cm-1": 1112, "symmetry": "E1", "area_percent_of_strongest": 12, "kinetic_energy_and_motion": "O 57%, P 43%; stretches P–O antisymmetrically"}], "optical_modes_by_where_symmetry_allows_them": {"Raman": "21E2", "Raman and infrared": "20A + 20E1", "neither Raman nor infrared": "21B"}, "mean_electronic_permittivity": 2.62}, "structure": {"cell": {"a": 4.99, "c": 24.661}, "sites": [["Li", "6a", 0.2802, 0.6108, 0], ["Sr", "6a", 0.0013, 0.0116, 0.3905], ["P", "6a", 0.2918, 0.6801, 0.8005], ["O", "6a", 0.0269, 0.3389, 0.3055], ["O", "6a", 0.0949, 0.6003, 0.1776], ["O", "6a", 0.1032, 0.7499, 0.4742], ["O", "6a", 0.1911, 0.6155, 0.0771]], "relaxed_in": "r²SCAN", "starting_structure": "a calculated one from the Materials Cloud three-dimensional crystals database, as copied in the data set Massive Atomic Diversity"}, "ground_state": {"method": "r²SCAN", "program": "dft", "energy_above_hull_meV_per_atom": 13, "magnetic_order": "none"}, "notes_on_the_results": {"notes": ["Its lines under 50 cm⁻¹ aren't counted among the strongest, in the shares or in the efficiencies. They lie close to the laser's own line, and their areas go nearly as the inverse square of an unsure frequency. As calculated, and in percent of the strongest line above 50 cm⁻¹, those areas are 1 at 48 and under 1 at 49 cm⁻¹.", "In the vibration at 940 cm⁻¹, with the largest move of an atom taken as 0.1 Å, the first-order changes of length include +0.06 to +0.11 Å for P–O (1.54 to 1.55 Å long), −0.06 to −0.02 Å for Li–O (1.87 to 1.96 Å long, and changing most at 1.87) and −0.06 to 0.00 Å for Sr–O (2.54 to 2.99 Å long, and changing most at 2.61).", "For the three strongest lines above 50 cm⁻¹, the sites with at least 15% of the kinetic energy are: O3 (34%), O1 (27%), O2 (19%) and O4 (18%) in the A line at 940 cm⁻¹; P (43%), O4 (33%) and O2 (22%) in the E1 line at 1112 cm⁻¹; O3 (33%), O1 (28%), O4 (20%) and O2 (17%) in the E1 line at 941 cm⁻¹. An element's sites are numbered in the structure's order."]}, "run_times": {"this_property": ["r²SCAN DFPT Γ-point phonons, permittivity and Born charges with their ground state (42 atoms, 25 k-points, further k-points of its own for the field's response): 4.6 min on 16 vCPUs (Intel Xeon).", "r²SCAN DFPT Raman tensors and χ⁽²⁾ with their ground state (42 atoms, 16 k-points, further k-points of its own for the field's response): 3.2 min on 16 vCPUs (Intel Xeon).", "Together these used 2.1 vCPU-hours."]}}